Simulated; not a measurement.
{"formula": "Ba4In3Sn", "space_group": "Pmm2", "property": "Mössbauer parameters", "of": {"nucleus": "119Sn"}, "method": {"name": "r²SCAN", "program": "dft", "known_error": "These runs use the DFT code's usual PAW data, as the ground state did."}, "notes": ["The parameters are for atoms at rest. Velocities are for the γ ray of 23.87 keV. The splitting has the sign of eQVzz, for the excited level's tabulated quadrupole moment Q of −132 mb (Stone, IAEA, INDC(NDS)-0833, 2021).", "The hyperfine field rests on the calculated magnetic order, leaves out its orbital and dipolar parts, and isn't given as a value. At Sb in Pd₂MnSb it was 15% too large (Phys. Rev. C 13, OSTI 7362589).", "The isomer shift is against CaSnO₃ or SnO₂, from the density at the nucleus by a straight line that is fitted to the measured shifts of 27 sites. How well it ranks similar crystals hasn't been tested.", "Spin–orbit coupling is left out, which can move the gradients at and beside In and Sn. In our tests it moved some heavy elements' by next to nothing, and Bi's in Bi₂Se₃ by over half.", "The gradients are those of the magnetic state, whose order, uneven filling of the orbitals or slight distortion can give a site a gradient or an asymmetry that the structure's symmetry forbids.", "Where the asymmetry is near 1, the signs and Vzz's axis say little."], "caution": "The crystal's structure or ground state is in some doubt; see the notes after the results.", "structure": {"cell": {"a": 4.844, "b": 5.203, "c": 13.117}, "sites": [["Ba", "1a", 0, 0, 0], ["Ba", "1b", 0, 0.5, 0.4993], ["Ba", "1c", 0.5, 0, 0.2747], ["Ba", "1d", 0.5, 0.5, 0.7829], ["In", "1a", 0, 0, 0.706], ["In", "1b", 0, 0.5, 0.207], ["In", "1c", 0.5, 0, 0.5734], ["Sn", "1d", 0.5, 0.5, 0.069]], "relaxed_in": "r²SCAN", "starting_structure": "a calculated one from the Alexandria database"}, "values": {"sites": {"Sn": {"isomer_shift_mm_per_s": 1.98, "quadrupole_splitting_mm_per_s": 0.99, "Vzz_1e21_V_per_m2": -10.6, "asymmetry": 0.9, "Vzz_axis": "along b", "contact_hyperfine_field_T": null}}}, "ground_state": {"method": "r²SCAN", "program": "dft", "energy_above_hull_meV_per_atom": 49, "magnetic_order": "ferromagnetic", "kind_of_order_is_decided_in_this_method": false}, "notes_on_the_results": {"notes": ["At Sn the calculation gives a contact hyperfine field of +1.1 T, counted as positive along the crystal's net spin moment.", "The remaining notes are on the crystal's structure and ground state.", "The magnetic order is undecided, since no order with opposed spins was tried. DFT often gives a metal weak moments that the real one lacks, so this one's may not be real."]}, "run_times": {"this_property": ["r²SCAN single point with electric field gradients (8 atoms, 1,260 k-points, spin-polarised): 3.0 min on 16 vCPUs (Intel Xeon).", "r²SCAN single point with electric field gradients on a coarser k-mesh as a check (8 atoms, 560 k-points, spin-polarised): 3.3 min on 4 vCPUs (Intel Xeon).", "Together these used 62 vCPU-minutes."]}}